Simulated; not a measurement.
{"material": "amorphous Si₆₃Ca₃₇ oxide", "family": "silicate glasses and oxynitrides", "design": {"base": "Si", "second": "Ca", "second_percent": 37, "third": null, "third_percent": 0, "fourth": null, "fourth_percent": 0, "nitrogen": 0}, "nominal_atomic_percent": {"Ca": 14.07, "O": 61.98, "Si": 23.95}, "method": "One cell of this glass, which learned potentials quenched from the melt and DFT then relaxed. One cell's values scatter about the glass's. Springs kept the hot anions from pairing. So fast a quench leaves more disorder than a real glass has, and the composition may really crystallise or unmix. VASP then calculated the cells in r²SCAN+rVV10 at one k-point, without spin. A learned potential proposes how the ions follow a strain or a field, and directions in which it slides are pinned. That can leave one cell's modulus a fifth too high. The moduli are Voigt's averages, an upper bound. Neighbours are counted within 1.32 times the cation's usual distance to its three nearest anions, and their means are over the cations. The mean bond length averages each kind of bond's median. The formation energy is from the elements' crystals and molecules, with no correction. The electrons' responses are plain r²SCAN's. The spectrum is of independent electrons on a finer mesh, with the empty bands raised by HSE06's shift. Tauc's line is fitted where α is 30,000 to 200,000 per cm, and no gap is given where it ends well below the cells' lowest transitions. The index is at 633 nm, from ε∞ in a finite field, with that spectrum's dispersion.", "check_against_measurements": {"summary": "Against measurements on dense films and bulk glasses of oxides and oxynitrides, this method's mean error, and its root-mean-square error in a change, were: density 1% low and 5% (45 cases); Young's modulus 18% low and 21% (29 cases); index 1% high and 3% (34 cases); dielectric constant κ 3% low and 37% (76 cases); Tauc gap 13% low and 23% (31 cases, and 1 with no value). Over amorphous materials of all sorts, they were 1% high and 2% for 50 bond lengths, and 1% high and 13% for 53 coordination numbers. No formation energy or thermal conductivity was compared.", "properties": {"density": {"bar": "met", "least_change_taken_as_resolved": "12%"}, "Young's modulus": {"bar": "missed, with an error in a change of 21% (23% among films), against a bar of 11% and 64% for predicting no change", "least_change_taken_as_resolved": "26%"}, "refractive index": {"bar": "missed, with an error in a change of 4.1% among films, against a bar of 3.5% and 19% for predicting no change", "least_change_taken_as_resolved": "7%"}, "dielectric constant κ": {"bar": "missed, with an error in a change of 37% (45% among films), against a bar of 15% and 90% for predicting no change", "least_change_taken_as_resolved": "57%"}, "Tauc gap": {"bar": "missed, with an error in a change of 23%, against a bar of 9% and 39% for predicting no change", "least_change_taken_as_resolved": "26%"}, "mean bond length": {"bar": "missed, with an error in a change of 2.7% among films, against a bar of 2% and 22% for predicting no change", "least_change_taken_as_resolved": "4%"}, "mean coordination number": {"bar": "missed, with an error in a change of 13% (15% among films), against a bar of 10% and 69% for predicting no change", "least_change_taken_as_resolved": "17%"}}}, "atoms_in_the_cell": {"Ca": 14, "O": 62, "Si": 24}, "density_g_per_cm3": 2.759, "youngs_modulus_gpa": 87.818, "mean_coordination": 4.868, "mean_bond_length_angstrom": 2.0, "formation_energy_ev_per_atom": -3.138, "bulk_modulus_gpa": 67.908, "shear_modulus_gpa": 34.185, "failures": [], "structure_from_the_learned_potential": {"cubic_cell_side_angstrom": 11.046, "positions_angstrom": {"Ca": [[6.915, 8.501, 6.267], [7.562, 6.812, 10.749], [1.997, 0.333, 2.873], [4.521, 5.671, 5.278], [9.428, 3.032, 8.173], [4.962, 9.485, 9.604], [10.279, 4.729, 10.756], [9.966, 0.157, 6.301], [7.721, 0.017, 9.494], [6.694, 6.639, 3.228], [9.95, 9.09, 3.724], [5.492, 1.396, 0.977], [10.143, 9.082, 0.463], [1.98, 4.071, 7.212]], "O": [[1.949, 8.606, 7.564], [1.018, 6.359, 6.941], [9.668, 2.841, 4.233], [0.425, 7.192, 2.643], [2.996, 7.994, 2.703], [2.377, 4.546, 2.629], [6.333, 10.18, 0.159], [9.364, 4.798, 6.011], [9.474, 1.584, 1.957], [2.877, 10.302, 9.438], [0.09, 2.869, 6.492], [8.022, 9.875, 4.713], [3.687, 1.73, 10.017], [5.866, 5.812, 9.332], [6.166, 10.305, 2.717], [3.71, 2.28, 7.557], [4.44, 3.238, 1.494], [0.553, 4.549, 4.529], [3.93, 5.727, 7.513], [0.828, 9.595, 2.086], [10.796, 4.778, 2.058], [7.613, 1.58, 0.084], [10.981, 4.638, 8.567], [3.566, 1.197, 5.027], [3.35, 5.553, 0.525], [6.513, 7.87, 1.384], [9.661, 6.683, 0.733], [8.887, 9.265, 7.332], [5.088, 7.863, 4.484], [8.511, 9.513, 1.841], [9.811, 0.15, 10.797], [9.984, 2.686, 10.577], [7.033, 6.322, 5.615], [10.807, 9.537, 9.298], [3.15, 0.215, 0.939], [8.42, 8.675, 9.83], [3.251, 9.854, 4.384], [5.635, 10.508, 5.347], [0.97, 0.087, 7.835], [7.047, 1.298, 4.058], [5.743, 3.154, 9.148], [7.197, 3.86, 4.889], [1.84, 7.81, 0.445], [5.503, 7.998, 7.956], [5.691, 2.261, 6.063], [1.488, 6.187, 9.633], [10.162, 7.154, 8.621], [9.012, 6.615, 3.313], [0.772, 2.453, 2.849], [5.616, 0.532, 8.717], [3.412, 3.764, 5.465], [1.088, 0.845, 10.276], [8.273, 1.824, 6.407], [3.825, 7.358, 9.741], [9.735, 0.848, 8.45], [2.676, 7.403, 5.258], [10.743, 0.365, 4.012], [7.278, 4.436, 7.471], [4.797, 5.487, 2.905], [3.527, 10.487, 6.963], [8.013, 4.629, 9.931], [0.285, 8.65, 5.487]], "Si": [[10.349, 1.725, 3.273], [1.394, 7.817, 6.227], [6.718, 4.449, 9.012], [6.939, 9.435, 1.476], [4.727, 6.686, 8.49], [4.045, 10.758, 5.478], [0.926, 4.096, 3.01], [4.77, 1.886, 8.79], [2.661, 6.675, 10.66], [10.436, 3.74, 5.363], [2.233, 10.155, 7.916], [6.805, 10.736, 4.151], [7.741, 4.948, 5.98], [7.167, 2.281, 5.367], [10.132, 6.313, 2.246], [3.584, 8.247, 4.176], [9.193, 1.582, 0.355], [3.862, 4.657, 1.888], [1.56, 8.175, 2.0], [4.112, 2.451, 5.957], [10.9, 0.189, 9.36], [2.657, 0.545, 10.51], [0.364, 6.159, 8.423], [9.535, 8.671, 8.658]]}}, "structure_relaxed_by_dft": {"cubic_cell_side_angstrom": 11.026, "positions_angstrom": {"Ca": [[6.908, 8.507, 6.264], [7.558, 6.798, 10.728], [1.96, 0.318, 2.893], [4.52, 5.668, 5.28], [9.399, 3.012, 8.169], [4.967, 9.461, 9.599], [10.249, 4.725, 10.732], [9.948, 0.153, 6.29], [7.715, 11.026, 9.448], [6.68, 6.651, 3.219], [9.92, 9.064, 3.719], [5.522, 1.408, 0.971], [10.123, 9.06, 0.461], [1.973, 4.049, 7.243]], "O": [[1.946, 8.567, 7.557], [0.998, 6.336, 6.911], [9.642, 2.843, 4.231], [0.439, 7.157, 2.642], [2.996, 7.984, 2.683], [2.39, 4.482, 2.599], [6.325, 10.196, 0.154], [9.364, 4.805, 6.001], [9.419, 1.575, 1.96], [2.871, 10.258, 9.443], [0.092, 2.856, 6.488], [8.005, 9.858, 4.696], [3.723, 1.689, 10.022], [5.861, 5.809, 9.316], [6.144, 10.286, 2.709], [3.695, 2.264, 7.555], [4.511, 3.279, 1.432], [0.567, 4.534, 4.513], [3.914, 5.717, 7.508], [0.803, 9.571, 2.096], [10.771, 4.754, 2.054], [7.615, 1.59, 0.035], [10.951, 4.621, 8.551], [3.544, 1.202, 5.026], [3.33, 5.562, 0.528], [6.488, 7.862, 1.357], [9.649, 6.675, 0.738], [8.863, 9.266, 7.325], [5.089, 7.868, 4.477], [8.49, 9.5, 1.833], [9.817, 0.147, 10.783], [10.007, 2.68, 10.569], [7.027, 6.334, 5.612], [10.791, 9.508, 9.283], [3.128, 0.2, 0.972], [8.394, 8.661, 9.818], [3.235, 9.84, 4.378], [5.622, 10.505, 5.338], [0.972, 0.074, 7.825], [7.03, 1.307, 4.043], [5.732, 3.146, 9.115], [7.196, 3.866, 4.878], [1.814, 7.812, 0.428], [5.49, 7.994, 7.935], [5.673, 2.278, 6.051], [1.488, 6.178, 9.595], [10.121, 7.128, 8.603], [8.995, 6.599, 3.319], [0.755, 2.427, 2.839], [5.62, 0.512, 8.665], [3.386, 3.776, 5.475], [1.106, 0.864, 10.24], [8.253, 1.82, 6.399], [3.821, 7.358, 9.726], [9.719, 0.843, 8.437], [2.665, 7.388, 5.237], [10.703, 0.356, 4.013], [7.276, 4.443, 7.459], [4.777, 5.495, 2.92], [3.519, 10.455, 6.961], [7.999, 4.604, 9.929], [0.275, 8.645, 5.479]], "Si": [[10.307, 1.717, 3.269], [1.385, 7.795, 6.21], [6.707, 4.44, 8.998], [6.917, 9.428, 1.463], [4.718, 6.682, 8.477], [4.03, 10.742, 5.475], [0.932, 4.069, 2.994], [4.773, 1.865, 8.77], [2.647, 6.677, 10.633], [10.429, 3.737, 5.356], [2.232, 10.115, 7.917], [6.786, 10.724, 4.139], [7.74, 4.957, 5.969], [7.151, 2.288, 5.356], [10.117, 6.29, 2.251], [3.58, 8.234, 4.16], [9.189, 1.578, 0.348], [3.874, 4.661, 1.871], [1.554, 8.159, 1.992], [4.093, 2.458, 5.953], [10.896, 0.187, 9.34], [2.66, 0.529, 10.515], [0.353, 6.145, 8.399], [9.512, 8.653, 8.643]]}}, "run_times": ["melt and quench on the learned potential PET-MAD-S 1.6, 6 runs (100 atoms): 3,777 to 4,693 s each on 4 vCPUs (Intel Xeon).", "r²SCAN+rVV10 relaxation in VASP, 6 runs (100 atoms): 289 to 937 s each on 16 vCPUs (AMD EPYC, Intel Xeon).", "r²SCAN response to a field in VASP, 4 runs (100 atoms): 922 to 1,825 s each on 16 vCPUs (AMD EPYC, Intel Xeon).", "r²SCAN+rVV10 force constants in VASP, 4 runs (100 atoms): 469 to 948 s each on 16 vCPUs (AMD EPYC, Intel Xeon).", "r²SCAN+rVV10 elastic constants in VASP, 6 runs (100 atoms): 632 to 1,237 s each on 16 vCPUs (AMD EPYC, Intel Xeon).", "HSE06 levels in VASP, 4 runs (100 atoms): 163 to 268 s each on 16 vCPUs (AMD EPYC, Intel Xeon).", "r²SCAN optical spectrum in VASP, 4 runs (100 atoms): 500 to 573 s each on 16 vCPUs (Intel Xeon)."]}